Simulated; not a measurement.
{"formula": "La4BiSbTe2", "space_group": "P2/m", "property": "Mössbauer parameters", "of": {"nucleus": "121Sb"}, "method": {"name": "r²SCAN+rVV10", "program": "dft", "known_error": "In our tests its isomer shifts missed 16 measured ones by 0.5 mm/s on average, and its quadrupole couplings missed 83 measured ones of various elements, three of them Sb's, by 10% in the median."}, "notes": ["The parameters are for atoms at rest. Velocities are for the γ ray of 37.13 keV. The coupling is eQVzz, for the ground level's tabulated quadrupole moment Q of −543 mb (Stone, IAEA, INDC(NDS)-0833, 2021).", "The isomer shift is against InSb, from the density at the nucleus by a straight line that is fitted to the measured shifts of 16 sites. In our tests that line put InSb itself at +0.47 mm/s, and not at zero. How well it ranks similar crystals hasn't been tested.", "Spin–orbit coupling is left out, which can move the gradients at and beside Bi, Sb and Te. In our tests it moved some heavy elements' by next to nothing, and Bi's in Bi₂Se₃ by over half."], "structure": {"cell": {"a": 7.965, "b": 4.617, "c": 8.007, "beta": 109.53}, "sites": [["La", "2m", 0.2438, 0, 0.7448], ["La", "2n", 0.246, 0.5, 0.2519], ["Bi", "1a", 0, 0, 0], ["Sb", "1f", 0, 0.5, 0.5], ["Te", "1e", 0.5, 0.5, 0], ["Te", "1g", 0.5, 0, 0.5]], "relaxed_in": "r²SCAN+rVV10", "starting_structure": "a calculated one from the Alexandria database"}, "values": {"sites": {"Sb": {"isomer_shift_mm_per_s": 1.21, "quadrupole_coupling_mm_per_s": -0.64, "Vzz_1e21_V_per_m2": 1.47, "asymmetry": 0.01, "Vzz_axis": "at 54° to its shortest bond (to La)"}}}, "ground_state": {"method": "r²SCAN+rVV10", "program": "dft", "energy_above_hull_meV_per_atom": 2, "magnetic_order": "none"}, "notes_on_the_results": {"notes": ["By Löwdin's projections, Sb's valence shell holds 1.53 s and 3.89 p electrons, of which the p orbital along the axis of Vzz holds 1.30 electrons, and the two across it 1.30 each on average. These counts move charge from anions to cations, so they compare only between sites with like neighbours, and to about 0.03 electron. In our tests an imbalance of under 0.2 electron followed the gradient poorly. In a few test crystals an s electron was worth about −19 mm/s of shift, and a p electron +1."]}, "run_times": {"this_property": ["r²SCAN+rVV10 single point with electric field gradients, 2 runs (8 atoms): 26 s (686 k-points) and 34 s (1,458 k-points) on 16 vCPUs (AMD EPYC).", "r²SCAN+rVV10 single point (8 atoms, 336 k-points): 19 s on 16 vCPUs (AMD EPYC).", "Together these used 21 vCPU-minutes."]}}